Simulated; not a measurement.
{"formula": "Y2Ge2O7", "space_group": "P4_32_12", "property": "vacancy", "of": {"defect": "O vacancy", "site": ["O", "4a", 0.196, 0.196, 0], "charge": 0}, "method": {"name": "r²SCAN supercell, relaxed in a fixed cell", "program": "dft", "known_error": "In 25 pure metals the vacancy's energy was 0.3 eV from the measured one on average and up to 1.1 eV off, and O's in twelve oxides 0.8 eV and up to 1.9; no alloy or metallic compound was checked, and of magnetic compounds only two oxides, whose O vacancies were 0.3 and 0.9 eV too high."}, "notes": ["It is in a supercell of 88 atoms that repeats every 9.6 Å.", "In the compound the chemical potential of O is at most its element's, and wherever it is lower, the vacancy costs less by as much.", "Only the neutral defect was calculated, though in a crystal with a gap a charged one may cost less.", "An element's sites are numbered in the order in which the structure lists them.", "The remaining notes are on the crystal's structure and ground state.", "A real form can lie above another if it is made at high pressure or temperature. DFT can also misrank two forms, as r²SCAN puts rutile above anatase, and hcp Co above bcc.", "The gap in r²SCAN is typically 20 to 30% too narrow, by our tests."], "structure": {"cell": {"a": 6.814, "c": 12.411}, "sites": [["Y", "8b", 0.1243, 0.3527, 0.385], ["Ge", "8b", 0.0993, 0.1527, 0.8696], ["O", "4a", 0.196, 0.196, 0], ["O", "8b", 0.0313, 0.077, 0.6264], ["O", "8b", 0.0627, 0.6619, 0.3214], ["O", "8b", 0.143, 0.3151, 0.205]], "relaxed_in": "r²SCAN", "starting_structure": "a measured one from the Crystallography Open Database"}, "values": {"formation_energy_with_its_atom_put_in_its_element_eV": 3.81, "the_same_with_no_atom_moved_eV": 4.52, "element_as": "O₂ molecules", "change_of_net_moment_muB": 0.0}, "ground_state": {"method": "r²SCAN", "program": "dft", "energy_above_hull_meV_per_atom": 8, "magnetic_order": "none"}, "notes_on_the_results": {"notes": ["Of the sites that DFT relaxed, the cheapest is O1.", "Relaxing moves the nearest atoms: 2 Ge by 0.26 Å inwards on average. The only distance that shortens by 0.4 Å or more, to under 3.6 Å, is Ge–Ge, from 3.28 to 2.71 Å.", "The crystal's gap in r²SCAN is 4.69 eV, and the vacancy leaves 2.0 electrons in it, about 0.6 eV above the valence band. Its empty levels lie down to about 0.1 eV under the conduction band.", "A learned potential (PET-OMat) gave DFT its first guesses, and found no other low minimum by pushing the atoms around this vacancy. Also relaxed: O2, 0.17 eV higher (its largest move is Ge's 0.35 Å and its highest filled level lies about 1.5 eV above the valence band); O4, 0.48 eV higher (its largest move is Ge's 0.32 Å and its highest filled level lies about 1.4 eV above the valence band); O3, 0.90 eV higher (its largest move is Ge's 0.35 Å and its highest filled level lies about 1.5 eV above the valence band).", "The remaining notes are on the crystal's structure and ground state.", "The crystal lies 8 meV per atom above another structure of this formula, one from the Materials Project in space group Fd-3m."]}, "run_times": {"this_property": ["The learned potential PET-OMat, relaxations of a supercell with a vacancy (87 atoms, 4 defect positions): 2.5 min on 16 vCPUs (AMD EPYC).", "r²SCAN relaxation in a fixed cell, 8 runs (4 k-points): from 23 s (87 atoms, 6 steps) to 50 s (87 atoms, 9 steps) on 16 vCPUs (AMD EPYC), summing to 4.4 min.", "r²SCAN single point, 19 runs: from 15 s (87 atoms, 4 k-points) to 52 s (87 atoms, 3×3×3 k-mesh) on 16 vCPUs (AMD EPYC), summing to 9.6 min.", "r²SCAN single point, 2 runs: 19 s (44 atoms, 8 k-points) and 50 s (87 atoms, 4 k-points) on 4 vCPUs (AMD EPYC).", "Together these used 4.4 vCPU-hours.", "Its runs, timed or not, include those on the perfect crystal, but not any shared ones behind its element's energy."]}}